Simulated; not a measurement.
{"conductor": "TaC (rock salt)", "boundary": "Σ17 (410)[001] symmetric tilt boundary", "disorientation_deg": 28.1, "series": ["The resistance of grain boundaries in TaC (rock salt): symmetric tilt about [001]", "The resistance of the Σ17 (410)[001] symmetric tilt boundary in cubic conductors"], "method": "Landauer transmission at zero bias between two semi-infinite perfect crystals, from plane-wave PAW DFT in our DFT code, in r²SCAN, PBEsol, LAK (the meta-GGA of Lebeda, Aschebrock and Kümmel) and PBEsol+SOC (with spin–orbit coupling), all on one structure. The junction's potential comes from a slab of 180 atoms, with about 15 Å or more of each crystal, k-points that span 57 Å or more, Fermi–Dirac occupations at 300 K and no search for lower electronic states. Each crystal's potential comes from a bulk run of its own. The plane waves fade out smoothly around 390 eV in r²SCAN, 390 eV in PBEsol, 570 eV in LAK and 390 eV in PBEsol+SOC. The conductance per area, G, is averaged over the electrons' energies at 300 K, with the atoms at rest, and is summed over 608 inequivalent k-points in r²SCAN, which the program refined. With G₁ and G₂ the perfect crystals' ballistic conductances, the specific resistance is 1/G − (1/G₁ + 1/G₂)/2, a formula that takes the arriving electrons' directions to be randomised. 1 fΩ m² is 10⁻¹⁵ Ω m². In r²SCAN, PBEsol, LAK and PBEsol+SOC we left out the program's second self-consistent run, at 300 K and on refined k-points.", "structure_found_by": "The clean boundary is flat, ordered and at 0 K. 1,128 trials on interatomic potentials, ranked by the learned potential PET-MAD, proposed its forms, at the crystal's own composition. r²SCAN relaxed the best in a periodic bicrystal, whose boundaries are about 13 Å apart, and this is the lowest that ended soundly, or the simplest that ties with it. It was then set between two perfect crystals at r²SCAN's lattice, which were held at the offset of that bicrystal's grains, and r²SCAN relaxed the 20 Å between them again, in a slab with about 7 Å or more of each.", "tests": "On 15 ordered grain boundaries in 11 conductors, 25 Å of each crystal in the slab changed the resistance by at most 0.5%. Relaxing a region about 10 Å thicker around each of those boundaries changed its resistance by at most 2%. As a second code, SIESTA with TBtrans repeated 200 of our smaller ordered boundaries in PBEsol, on the same structures and by the same formula. Of those, 95 had a guest, and 183 were drawn at random. It gave no result on 2 more. Our DFT code's whole resistance differed from SIESTA's by a median 1.3%, and by at most 20%.", "lab_check": "We found no usable measurement of the resistance of a boundary or fault in such a compound. On elemental metals' clean boundaries this method missed its lab check, as in earlier studies, since real polycrystals resisted up to several times as much.", "doubts": ["Some of these results are doubtful; see the notes after them."], "results": {"r²SCAN": {"specific_resistance_fOhm_m2": 3.99, "conductance_per_fOhm_m2": 0.2, "perfect_crystal's_ballistic_conductance_per_fOhm_m2": 0.992, "percent_of_channels_reflected": 79.8, "program's_estimate_of_the_k_sum's_error_in_the_conductance_percent": 0.9}, "PBEsol": {"specific_resistance_fOhm_m2": 3.8, "conductance_per_fOhm_m2": 0.208, "perfect_crystal's_ballistic_conductance_per_fOhm_m2": 0.99, "percent_of_channels_reflected": 79.0, "program's_estimate_of_the_k_sum's_error_in_the_conductance_percent": 0.9}, "LAK": {"specific_resistance_fOhm_m2": 4.04, "conductance_per_fOhm_m2": 0.1982, "perfect_crystal's_ballistic_conductance_per_fOhm_m2": 0.995, "percent_of_channels_reflected": 80.1, "program's_estimate_of_the_k_sum's_error_in_the_conductance_percent": 0.8}, "PBEsol+SOC": {"specific_resistance_fOhm_m2": 3.98, "conductance_per_fOhm_m2": 0.2004, "perfect_crystal's_ballistic_conductance_per_fOhm_m2": 0.987, "percent_of_channels_reflected": 79.7, "program's_estimate_of_the_k_sum's_error_in_the_conductance_percent": 0.9}}, "range_across_methods_as_percent_of_their_mean": 6.1, "resistivity_that_one_such_boundary_across_a_line_every_10_nm_would_add_uOhm_cm": {"r²SCAN": 39.9, "PBEsol": 38.0, "LAK": 40.4, "PBEsol+SOC": 39.8}, "copper_calculated_likewise": {"boundary": "Σ5 (210)[001] symmetric tilt boundary", "specific_resistance_fOhm_m2": {"r²SCAN": 0.142, "PBEsol": 0.14, "LAK": 0.146}, "this_boundary's_over_that": {"r²SCAN": 28, "PBEsol": 27, "LAK": 28}}, "the_boundary": {"about": "In r²SCAN, for the clean boundary in the periodic bicrystal. A bond joins unlike atoms within 2.79 Å. An atom is disturbed if its neighbours lie, as a root mean square, over a tenth of the shortest bond from their places in either grain.", "lattice_constants_A": [4.462, 4.462, 4.462], "energy_J_m2": 2.269, "excess_volume_A3_per_A2": 1.38, "repeat's_area_A2": 41.0, "the_boundary's_plane_is": "a glide plane", "disturbed_atoms_per_nm2": 48.7, "net_bonds_missing_per_nm2": 19.5, "shortest_distances_A": {"bicrystal": {"C–C": 3.03, "C–Ta": 2.06, "Ta–Ta": 3.01}, "bulk": {"C–C": 3.16, "C–Ta": 2.23, "Ta–Ta": 3.16}}}, "its_electrons": {"method": "r²SCAN", "percent_reflected_at_0.15_eV_below_the_Fermi_level_at_it_and_0.15_eV_above": [80, 80, 80], "least_and_most_Bader_charge_e": {"between_the_crystals": {"C": [-2.03, -1.86], "Ta": [1.87, 2.09]}, "in_the_lower_crystal": {"C": -2.01, "Ta": 2.01}}}, "structure": {"repeat_in_the_plane_A": [[4.4619, 0.0, 0.0], [-2.2309, 9.1984, 0.0]], "lower_crystal": {"fills_the_heights_below_A": 3.398, "vectors_A": [[-4.4619, 0.0, 0.0], [-2.2309, -9.1984, 0.0], [-2.2309, -2.1643, 0.5411]], "atoms_A": [["Ta", -3.346, 7.305, 3.668], ["C", -1.115, 5.681, 6.374]]}, "atoms_between_A": [["C", -1.115, 7.297, 3.646], ["Ta", 1.115, 7.317, 3.686], ["C", 1.115, 5.136, 4.201], ["Ta", -1.115, 5.142, 4.212], ["C", 3.346, 2.973, 4.761], ["Ta", 1.115, 2.96, 4.746], ["C", 1.115, 0.816, 5.315], ["Ta", 3.346, 0.795, 5.281], ["C", 1.115, 7.846, 5.835], ["Ta", -1.115, 7.84, 5.791], ["C", -1.115, 5.668, 6.344], ["Ta", 1.115, 5.69, 6.382], ["C", 1.115, 3.504, 6.892], ["Ta", 3.346, 3.511, 6.944], ["C", 3.346, 1.347, 7.45], ["Ta", 1.115, 1.335, 7.521], ["C", -1.115, 8.381, 7.997], ["Ta", 1.115, 8.399, 7.982], ["Ta", -1.115, 6.233, 8.452], ["C", 1.115, 6.225, 8.548], ["Ta", 1.115, 4.039, 9.027], ["C", 3.346, 4.066, 9.097], ["Ta", 3.346, 1.877, 9.586], ["C", 1.115, 1.89, 9.661], ["C", 1.115, 8.897, 10.158], ["Ta", -1.115, 8.835, 10.253], ["Ta", 1.115, 6.663, 10.572], ["C", -1.115, 6.736, 10.696], ["Ta", -1.115, 4.59, 11.101], ["C", 1.115, 4.659, 11.33], ["Ta", 1.115, 2.544, 11.669], ["C", 3.346, 2.505, 11.903], ["Ta", 3.346, 0.473, 12.252], ["C", 1.115, 0.313, 12.251], ["C", 3.346, 0.313, 14.325], ["Ta", 1.115, 0.473, 14.324], ["C", 1.115, 2.505, 14.674], ["Ta", 3.346, 2.544, 14.908], ["C", -1.115, 4.659, 15.246], ["Ta", 1.115, 4.59, 15.475], ["C", 1.115, 6.736, 15.88], ["Ta", -1.115, 6.663, 16.004], ["Ta", 1.115, 8.835, 16.323], ["C", -1.115, 8.897, 16.418], ["C", 3.346, 1.89, 16.916], ["Ta", 1.115, 1.877, 16.99], ["C", 1.115, 4.066, 17.479], ["Ta", 3.346, 4.039, 17.55], ["C", -1.115, 6.225, 18.028], ["Ta", 1.115, 6.233, 18.124], ["Ta", -1.115, 8.399, 18.594], ["C", 1.115, 8.381, 18.579], ["Ta", 3.346, 1.335, 19.056], ["C", 1.115, 1.347, 19.126], ["Ta", 1.115, 3.511, 19.633], ["C", 3.346, 3.504, 19.684], ["C", 1.115, 5.668, 20.233], ["Ta", -1.115, 5.69, 20.194], ["C", -1.115, 7.846, 20.741], ["Ta", 1.115, 7.84, 20.786], ["C", 3.346, 0.816, 21.262], ["Ta", 1.115, 0.795, 21.295], ["C", 1.115, 2.973, 21.816], ["Ta", 3.346, 2.96, 21.83], ["C", -1.115, 5.136, 22.375], ["Ta", 1.115, 5.142, 22.364], ["C", 1.115, 7.297, 22.931], ["Ta", -1.115, 7.317, 22.891]], "upper_crystal": {"fills_the_heights_above_A": 23.179, "vectors_A": [[4.4619, 0.0, 0.0], [2.2309, 9.1984, 0.0], [2.2309, 2.1643, 0.5411]], "atoms_A": [["Ta", 5.577, 1.894, 16.956], ["C", 3.346, 3.517, 19.662]]}}, "notes_on_the_results": {"doubts": ["In the transmission's longer slab r²SCAN leaves a force of 0.38 eV/Å on a relaxed atom."]}, "run_times": ["r²SCAN relaxation between two leads, in our DFT code (120 atoms): 198 s on 32 vCPUs (AMD EPYC).", "r²SCAN transmission in our DFT code (180 atoms): 1,498 s on 32 vCPUs (AMD EPYC).", "PBEsol transmission in our DFT code (180 atoms): 1,821 s on 32 vCPUs (AMD EPYC).", "LAK transmission in our DFT code (180 atoms): 2,680 s on 32 vCPUs (AMD EPYC).", "PBEsol+SOC transmission in our DFT code (180 atoms): 685 s on one H100."]}